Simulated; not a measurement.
{"material": "RuAl(110) on ZrN(110) (rock salt structure)", "family": "metal films on conducting carbides and nitrides", "design": {"metal": "RuAl(110)", "substrate": "ZrN(110)"}, "interface": "RuAl(110) on ZrN(110) (rock salt structure)", "metal_structure": "caesium chloride", "model": "A clean film on a clean face, at 0 K. It is strained to a common cell with at least six of its atoms to a layer, and never to a smaller one or a multiple of that, even where the two lattices match, so it usually meets the face at many different sites. The work of adhesion is the work to part them, or twice the metal's surface energy if that is less. The contact angle follows from it by the Young–Dupré equation.", "method": "r²SCAN+rVV10 with PAW at 450 eV, in the DFT code. The learned potential PET-MAD searched for the face's reconstruction and the film's placing, and DFT relaxed the lowest that it found, with the ceramic's lower half held and the film's outer layers rigid. There is no dipole correction. Each material's crystal and surface energy, and an insulator's band edges, were calculated once beforehand, and aren't among this design's timed runs.", "check_against_measurements": {"summary": "The work of adhesion was compared with published wetting, mostly read at second hand (Samsonov 1980, Xiao 1996, Nicholas 1998, Frage 2002, and others). Nearly all is of liquid drops, whose works were divided by 0.78, the median ratio of the liquids' measured tensions to the calculated surface energies. Only six pairs on these crystals were scored, too few for a verdict. Changes between Ag, Cu, Co and Ni on TiN were 0.89 J/m² off, against 1.68 for predicting none. The one change of substrate was 2.7 J/m² off, against a single doubtful angle for Co on ZrN, so the least change is supported only for a change of metal. On TiN and TiC, Ag, Cu, Co and Sn came out 0.5 to 1.2 J/m² too high. Pairs that reacted in the laboratory or were disputed were left out, though some are allowed here, such as Co on TiC. The angle was not scored, and the height is unchecked. Those six are all on the rock salt structure. Two that were found later, Cu on Mo₂C and Ag on Ti₂SnC, were missed by 0.1 and 0.2 J/m². The second was calculated to wet fully, so its value is just twice silver's surface energy. The other structures are unchecked, as are films of Sb, Bi and compounds.", "properties": {"work of adhesion": {"bar": "missed, with an error in a change of 1.30 J/m² where at most 0.45 was allowed, on 4 independent changes where 8 were needed", "least_change_taken_as_resolved": "1.5 J/m²"}}}, "warnings": ["The film is perfectly ordered, and none of its elements is let gather at a face. Its contact angle is only formal."], "work_of_adhesion_J_per_m2": 3.4, "work_to_part_J_per_m2": 3.4, "work_to_part_before_sides_relax_J_per_m2": 4.45, "work_to_part_by_PET_MAD_J_per_m2": 3.02, "given_back_as_sides_relax_J_per_m2": {"film": 0.87, "ceramic": 0.18}, "contact_angle_degrees": 75, "metal_surface_energy_J_per_m2": 2.7, "ceramic_surface_energy_mean_of_both_faces_J_per_m2": 3.06, "first_layer_above_highest_ceramic_atom_angstrom": 2.01, "first_layer_to_nearest_ceramic_atom": {"Al–Zr": {"least_angstrom": 2.73, "mean_angstrom": 2.86, "film_atoms": 7, "film_atoms_near_the_least": 7, "near_means_within_angstrom": 0.35}, "Al–N": {"least_angstrom": 2.02, "mean_angstrom": 2.74, "film_atoms": 7, "film_atoms_near_the_least": 3, "near_means_within_angstrom": 0.35}, "Ru–Zr": {"least_angstrom": 2.54, "mean_angstrom": 2.71, "film_atoms": 7, "film_atoms_near_the_least": 6, "near_means_within_angstrom": 0.35}, "Ru–N": {"least_angstrom": 2.09, "mean_angstrom": 2.8, "film_atoms": 7, "film_atoms_near_the_least": 3, "near_means_within_angstrom": 0.35}}, "in_the_top_angstrom_of_a_cell_of_the_bare_face": "1 N and 1 Zr", "area_angstrom2": 88.9, "film_principal_strains": [0.0629, -0.0469], "angle_as_laid_between_film_shortest_in_plane_bond_and_face_shortest_repeat_degrees": 32.2, "k_mesh": [3, 3, 1], "crystals": ["RuAl is indexed in Pm-3m, with a = 2.977 Å, as DFT relaxed it. It started from the Crystallography Open Database's entry 1527371, which PET-MAD relaxed first."], "structure_relaxed_by_PET_MAD": {"cell_angstrom": [[0.0, 9.154, 0.0], [-9.71, 0.0, 0.0], [0.0, 0.0, 27.599]], "elements": ["Zr", "Zr", "Zr", "Zr", "Zr", "Zr", "N", "N", "N", "N", "N", "N", "Zr", "Zr", "Zr", "Zr", "Zr", "Zr", "N", "N", "N", "N", "N", "N", "Zr", "Zr", "Zr", "Zr", "Zr", "Zr", "N", "N", "N", "N", "N", "N", "Zr", "Zr", "Zr", "Zr", "Zr", "Zr", "N", "N", "N", "N", "N", "N", "Zr", "Zr", "Zr", "Zr", "Zr", "Zr", "N", "N", "N", "N", "N", "N", "Zr", "Zr", "Zr", "Zr", "Zr", "Zr", "N", "N", "N", "N", "N", "N", "Al", "Al", "Al", "Al", "Al", "Al", "Al", "Ru", "Ru", "Ru", "Ru", "Ru", "Ru", "Ru", "Al", "Al", "Al", "Al", "Al", "Al", "Al", "Ru", "Ru", "Ru", "Ru", "Ru", "Ru", "Ru", "Al", "Al", "Al", "Al", "Al", "Al", "Al", "Ru", "Ru", "Ru", "Ru", "Ru", "Ru", "Ru", "Al", "Al", "Al", "Al", "Al", "Al", "Al", "Ru", "Ru", "Ru", "Ru", "Ru", "Ru", "Ru"], "positions_angstrom": [[-4.854, 2.29, 5.529], [-4.854, 6.868, 5.529], [-1.617, 2.29, 5.529], [-1.617, 6.868, 5.529], [-8.09, 2.29, 5.529], [-8.09, 6.868, 5.529], [-4.854, 0.0, 5.5], [-4.854, 4.578, 5.5], [-1.617, 0.0, 5.5], [-1.617, 4.578, 5.5], [-8.091, 0.0, 5.5], [-8.091, 4.578, 5.5], [-6.472, 0.001, 6.931], [-6.472, 4.578, 6.931], [-3.235, 0.001, 6.931], [-3.235, 4.578, 6.931], [-9.708, 0.001, 6.931], [-9.708, 4.578, 6.931], [-6.472, 2.29, 6.994], [-6.472, 6.867, 6.994], [-3.236, 2.29, 6.994], [-3.236, 6.867, 6.994], [-9.709, 2.29, 6.994], [-9.709, 6.867, 6.994], [-4.855, 2.289, 8.634], [-4.855, 6.866, 8.634], [-1.618, 2.289, 8.634], [-1.618, 6.866, 8.634], [-8.091, 2.289, 8.634], [-8.091, 6.866, 8.634], [-4.855, 0.0, 8.634], [-4.855, 4.577, 8.634], [-1.618, 0.0, 8.634], [-1.618, 4.577, 8.634], [-8.091, 0.0, 8.634], [-8.091, 4.577, 8.634], [-6.478, -0.002, 10.282], [-6.467, 4.581, 10.274], [-3.249, 0.011, 10.253], [-3.243, 4.576, 10.256], [-0.001, -0.002, 10.268], [0.003, 4.572, 10.25], [-6.473, 2.288, 10.266], [-6.474, 6.866, 10.28], [-3.227, 2.292, 10.276], [-3.259, 6.872, 10.269], [-0.003, 2.282, 10.268], [0.01, 6.864, 10.291], [-4.864, 2.286, 11.911], [-4.896, 6.893, 11.966], [-1.595, 2.286, 11.942], [-1.673, 6.865, 11.931], [-8.085, 2.256, 11.903], [-8.073, 6.877, 11.944], [-4.88, 0.008, 11.949], [-4.879, 4.586, 11.936], [-1.618, 0.002, 11.922], [-1.621, 4.576, 11.909], [-8.094, -0.022, 11.982], [-8.077, 4.569, 11.919], [-6.49, 0.062, 13.692], [-6.554, 4.529, 13.562], [-3.204, 0.073, 13.483], [-3.256, 4.554, 13.472], [-9.702, -0.118, 13.619], [-9.723, 4.615, 13.497], [-6.482, 2.277, 13.4], [-6.469, 6.906, 13.51], [-3.242, 2.325, 13.41], [-3.217, 6.866, 13.333], [-9.674, 2.261, 13.397], [-9.728, 6.815, 13.398], [-7.114, 7.035, 15.501], [-5.317, 4.337, 15.967], [-4.361, 9.416, 15.949], [-9.783, 6.599, 15.642], [-8.766, 2.372, 15.179], [-12.543, 5.577, 16.024], [-11.122, 10.528, 15.916], [-6.331, 11.157, 15.531], [-4.578, 6.978, 14.927], [-3.483, 2.69, 15.522], [-8.663, 9.123, 15.914], [-7.912, 4.663, 15.859], [-11.765, 8.167, 15.743], [-10.661, 4.08, 15.776], [-7.592, 10.132, 17.94], [-6.282, 6.016, 17.973], [-4.894, 11.299, 17.87], [-10.408, 8.649, 17.923], [-9.163, 4.669, 18.007], [-3.565, 7.424, 17.892], [-11.872, 3.343, 17.916], [-5.806, 8.535, 17.641], [-4.155, 4.768, 17.972], [-12.56, 9.945, 17.907], [-8.418, 7.149, 17.784], [-6.928, 3.492, 17.916], [-11.157, 6.082, 17.913], [-9.718, 11.29, 17.804], [-6.984, 7.996, 19.994], [-5.597, 4.073, 19.994], [-4.21, 9.304, 19.994], [-9.758, 6.689, 19.994], [-8.371, 2.765, 19.994], [-12.532, 5.381, 19.994], [-11.145, 10.612, 19.994], [-6.29, 10.612, 19.994], [-4.903, 6.689, 19.994], [-3.516, 2.765, 19.994], [-9.064, 9.304, 19.994], [-7.677, 5.381, 19.994], [-11.839, 7.996, 19.994], [-10.452, 4.073, 19.994], [-7.678, 9.958, 22.099], [-6.29, 6.035, 22.099], [-4.903, 11.266, 22.099], [-10.452, 8.65, 22.099], [-9.065, 4.727, 22.099], [-3.516, 7.342, 22.099], [-11.839, 3.419, 22.099], [-5.597, 8.65, 22.099], [-4.21, 4.727, 22.099], [-12.532, 9.958, 22.099], [-8.371, 7.343, 22.099], [-6.984, 3.419, 22.099], [-11.145, 6.035, 22.099], [-9.758, 11.266, 22.099]]}, "structure_relaxed_by_DFT": {"cell_angstrom": [[0.0, 9.154, 0.0], [-9.71, 0.0, 0.0], [0.0, 0.0, 27.599]], "elements": ["Zr", "Zr", "Zr", "Zr", "Zr", "Zr", "N", "N", "N", "N", "N", "N", "Zr", "Zr", "Zr", "Zr", "Zr", "Zr", "N", "N", "N", "N", "N", "N", "Zr", "Zr", "Zr", "Zr", "Zr", "Zr", "N", "N", "N", "N", "N", "N", "Zr", "Zr", "Zr", "Zr", "Zr", "Zr", "N", "N", "N", "N", "N", "N", "Zr", "Zr", "Zr", "Zr", "Zr", "Zr", "N", "N", "N", "N", "N", "N", "Zr", "Zr", "Zr", "Zr", "Zr", "Zr", "N", "N", "N", "N", "N", "N", "Al", "Al", "Al", "Al", "Al", "Al", "Al", "Ru", "Ru", "Ru", "Ru", "Ru", "Ru", "Ru", "Al", "Al", "Al", "Al", "Al", "Al", "Al", "Ru", "Ru", "Ru", "Ru", "Ru", "Ru", "Ru", "Al", "Al", "Al", "Al", "Al", "Al", "Al", "Ru", "Ru", "Ru", "Ru", "Ru", "Ru", "Ru", "Al", "Al", "Al", "Al", "Al", "Al", "Al", "Ru", "Ru", "Ru", "Ru", "Ru", "Ru", "Ru"], "positions_angstrom": [[-4.854, 2.29, 5.529], [-4.854, 6.868, 5.529], [-1.617, 2.29, 5.529], [-1.617, 6.868, 5.529], [-8.09, 2.29, 5.529], [-8.09, 6.868, 5.529], [-4.854, 0.0, 5.5], [-4.854, 4.578, 5.5], [-1.617, 0.0, 5.5], [-1.617, 4.578, 5.5], [-8.091, 0.0, 5.5], [-8.091, 4.578, 5.5], [-6.472, 0.001, 6.931], [-6.472, 4.578, 6.931], [-3.235, 0.001, 6.931], [-3.235, 4.578, 6.931], [-9.708, 0.001, 6.931], [-9.708, 4.578, 6.931], [-6.472, 2.29, 6.994], [-6.472, 6.867, 6.994], [-3.236, 2.29, 6.994], [-3.236, 6.867, 6.994], [-9.709, 2.29, 6.994], [-9.709, 6.867, 6.994], [-4.855, 2.289, 8.634], [-4.855, 6.866, 8.634], [-1.618, 2.289, 8.634], [-1.618, 6.866, 8.634], [-8.091, 2.289, 8.634], [-8.091, 6.866, 8.634], [-4.855, 0.0, 8.634], [-4.855, 4.577, 8.634], [-1.618, 0.0, 8.634], [-1.618, 4.577, 8.634], [-8.091, 0.0, 8.634], [-8.091, 4.577, 8.634], [-6.47, -0.006, 10.298], [-6.456, 4.581, 10.284], [-3.242, 0.019, 10.263], [-3.245, 4.571, 10.271], [-0.01, -0.003, 10.279], [-0.001, 4.571, 10.263], [-6.466, 2.287, 10.258], [-6.469, 6.865, 10.272], [-3.241, 2.293, 10.266], [-3.26, 6.876, 10.264], [-0.003, 2.281, 10.254], [0.001, 6.864, 10.287], [-4.865, 2.297, 11.901], [-4.89, 6.89, 11.976], [-1.594, 2.277, 11.908], [-1.657, 6.865, 11.925], [-8.089, 2.263, 11.877], [-8.092, 6.873, 11.92], [-4.894, 0.004, 11.923], [-4.879, 4.594, 11.91], [-1.617, -0.009, 11.89], [-1.612, 4.578, 11.864], [-8.084, -0.016, 11.932], [-8.08, 4.567, 11.875], [-6.514, 0.044, 13.627], [-6.563, 4.523, 13.512], [-3.212, 0.104, 13.435], [-3.227, 4.567, 13.426], [-9.705, -0.089, 13.571], [-9.725, 4.587, 13.459], [-6.518, 2.269, 13.356], [-6.481, 6.912, 13.49], [-3.21, 2.319, 13.369], [-3.22, 6.865, 13.312], [-9.675, 2.257, 13.365], [-9.722, 6.816, 13.377], [-7.079, 7.013, 15.45], [-5.314, 4.298, 15.933], [-4.368, 9.418, 15.916], [-9.782, 6.6, 15.518], [-8.755, 2.383, 15.157], [-12.528, 5.588, 15.976], [-11.106, 10.51, 15.872], [-6.318, 11.127, 15.518], [-4.556, 6.975, 14.911], [-3.458, 2.654, 15.453], [-8.646, 9.119, 15.881], [-7.92, 4.695, 15.822], [-11.765, 8.149, 15.693], [-10.672, 4.067, 15.754], [-7.562, 10.146, 17.876], [-6.294, 6.014, 17.92], [-4.881, 11.305, 17.816], [-10.418, 8.663, 17.874], [-9.147, 4.678, 17.96], [-3.536, 7.43, 17.849], [-11.866, 3.335, 17.872], [-5.766, 8.544, 17.628], [-4.141, 4.779, 17.908], [-12.545, 9.957, 17.845], [-8.432, 7.168, 17.69], [-6.924, 3.486, 17.847], [-11.133, 6.096, 17.84], [-9.703, 11.293, 17.732], [-6.976, 7.998, 19.918], [-5.589, 4.075, 19.918], [-4.202, 9.306, 19.918], [-9.75, 6.691, 19.918], [-8.363, 2.768, 19.918], [-12.525, 5.383, 19.918], [-11.138, 10.614, 19.918], [-6.283, 10.614, 19.918], [-4.896, 6.691, 19.918], [-3.508, 2.768, 19.918], [-9.057, 9.306, 19.918], [-7.67, 5.383, 19.918], [-11.831, 7.999, 19.918], [-10.444, 4.075, 19.918], [-7.67, 9.96, 22.023], [-6.283, 6.037, 22.023], [-4.896, 11.268, 22.023], [-10.444, 8.652, 22.023], [-9.057, 4.729, 22.023], [-3.508, 7.345, 22.023], [-11.831, 3.421, 22.023], [-5.589, 8.652, 22.023], [-4.202, 4.729, 22.023], [-12.524, 9.96, 22.023], [-8.363, 7.345, 22.023], [-6.976, 3.421, 22.023], [-11.137, 6.037, 22.023], [-9.75, 11.268, 22.023]]}, "notes_on_the_results": {"warnings": ["The ceramic's top, from which the height is taken, is at its highest Zr, and 0.22 Å above the bare face's. Of the atoms in its outer 1 Å, 3 of 6 Zr have risen by 0.13 to 0.25 Å. The rest have kept their heights within 0.1 Å."]}, "run_times": ["search of a film's placings with PET-MAD (128 atoms): 74 s on 16 vCPUs (AMD EPYC).", "r²SCAN+rVV10 relaxation of a slab, 5 runs (56 to 128 atoms): 44 to 765 s each on 16 vCPUs (AMD EPYC, Intel Xeon)."]}